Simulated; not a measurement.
{"formula": "Y2Pd5Cu5", "space_group": "Pmmm", "property": "Bader charges", "method": {"name": "r²SCAN, with Bader's analysis of the density", "program": "our DFT code", "known_error": "In our tests on over 100 crystals, our DFT code's and VASP's mean charges of an element differed by 0.01 e in the median, and by about 0.3 e at most, in perchlorates, where our DFT code's match a calculation with all the electrons."}, "notes": ["Sites are numbered by element in the order of the structure's list, and are given only where an element's atoms differ by 0.05 e or more.", "A Bader charge is not an oxidation state: in a salt it's usually smaller, and in an alloy it also counts how the atoms share the space.", "Our own script averages the atoms' charges, and gives any maximum of the density on a bond between two like atoms of a non-metal or metalloid to those atoms.", "Electrons between the atoms, as in an electride, count as an atom's unless the density has a maximum there."], "values": {"mean_charges_e": {"Y": 1.84, "Pd": -0.63, "Cu": -0.11}, "charges_of_unlike_sites_e": {"Pd1": -0.58, "Pd2": -0.64, "Cu1": -0.07, "Cu2": -0.09, "Cu3": -0.15}, "mean_basin_volumes_Å3": {"Y": 15.9, "Pd": 19.1, "Cu": 13.3}}, "structure": {"cell": {"a": 4.043, "b": 5.382, "c": 8.905}, "sites": [["Y", "1a", 0, 0, 0], ["Y", "1g", 0, 0.5, 0.5], ["Pd", "1d", 0.5, 0, 0.5], ["Pd", "4v", 0.5, 0.2495, 0.2399], ["Cu", "1f", 0.5, 0.5, 0], ["Cu", "2q", 0, 0, 0.3314], ["Cu", "2r", 0, 0.5, 0.1527]], "relaxed_in": "r²SCAN", "starting_structure": "a guess, made by putting other elements into another crystal's structure, and relaxing or resizing it with learned potentials"}, "ground_state": {"method": "r²SCAN", "program": "our DFT code", "energy_above_hull_meV_per_atom": 84, "magnetic_order": "none"}, "notes_on_the_results": {"notes": ["The remaining notes are on the crystal's structure and ground state.", "Another structure of this formula, one from Alexandria in space group Pmmm too but with its atoms arranged differently, lies 46 meV per atom below the crystal."]}, "run_times": {"this_property": ["Our DFT code, r²SCAN single point with Bader charges (12 atoms, 432 k-points): 37 s on 4 vCPUs (AMD EPYC)."]}}